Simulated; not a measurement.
{"formula": "Fe2MnSi", "space_group": "Fm-3m", "property": "relaxed structure and ground state", "method": {"name": "r²SCANh", "program": "dft", "in_general": "The crystal is relaxed with density functional theory in a plane-wave PAW code, using r²SCANh, a hybrid of r²SCAN with a tenth of exact exchange, with spin. DFT starts from a learned potential's guess (PET-MAD or PET-OMat) where that lies near the starting structure, and from the starting structure too where the guess goes far. A few collinear magnetic orders are tried wherever a moment survives, and the relaxation keeps the starting symmetry unless such an order lowers it. All this is at 0 K, for perfectly ordered crystals, without zero-point energy, spin–orbit coupling, a Hubbard U or long-range dispersion forces. Here r²SCAN relaxes each crystal first and searches its magnetic orders. r²SCANh then relaxes it again on a coarser k-mesh, and its energy is corrected to the usual mesh by the change that r²SCAN shows between the two. That leaves an error of about 2 meV per atom in an insulator, and up to 20 in a metal. Where both functionals give a crystal no moments and a gap of over 0.15 eV, and r²SCAN shows that the coarser mesh displaces its structure, that is corrected in the same way.", "caveats": ["In a magnetic alloy or element, r²SCANh has several states of the d orbitals, and one of lower symmetry may lie below this one. In our tests in HSE06 one did in four of eight such metals, by 0.04 to 0.21 eV per atom."]}, "notes": ["In a magnetic alloy or element, r²SCANh has several states of the d orbitals, and one of lower symmetry may lie below this one. In our tests in HSE06 one did in four of eight such metals, by 0.04 to 0.21 eV per atom.", "r²SCANh began from r²SCAN's result, and ran on a coarser k-mesh. Its energy is corrected to the usual mesh by the change that r²SCAN shows between the two, which in a metal leaves it uncertain by 5 to 20 meV per atom."], "structure": {"cell": {"a": 5.754}, "sites": [["Fe", "8c", 0.25, 0.25, 0.25], ["Mn", "4a", 0, 0, 0], ["Si", "4b", 0.5, 0.5, 0.5]], "relaxed_in": "r²SCANh", "starting_structure": "a calculated one from the Materials Project", "before_relaxation": {"space_group": "Fm-3m", "cell": {"a": 5.547}, "sites": [["Fe", "8c", 0.25, 0.25, 0.25], ["Mn", "4a", 0, 0, 0], ["Si", "4b", 0.5, 0.5, 0.5]]}}, "values": {"volume_Å3_per_atom": 11.91, "density_g_per_cm3": 6.79, "formation_energy_eV_per_atom": 0.006, "band_gap_eV": 0.0, "magnetic_order": "antiferromagnetic", "net_spin_moment_μB_per_formula_unit": 0.0, "largest_atomic_spin_moment_μB": 3.42}, "notes_on_the_results": {"notes": ["Relaxed Fe₂MnSi: space group Fm-3m, 4 atoms in the primitive cell, 11.91 Å³ per atom, 6.79 g/cm³", "Neighbours: Fe has 4 Si at 2.49 Å, 4 Mn at 2.49 Å and 6 Fe at 2.88 Å. Mn has 8 Fe at 2.49 Å and 6 Si at 2.88 Å. Si has 8 Fe at 2.49 Å and 6 Mn at 2.88 Å.", "Formation energy: 0.006 eV per atom, from ferromagnetic bcc Fe (space group Im-3m), antiferromagnetic δ-Mn (space group Im-3m, not its usual form) and Si (space group Fd-3m).", "Magnetism: antiferromagnetic, with no net moment. Spins are opposed in 1/4 of the Fe–Mn pairs at 2.49 Å and in half of the Fe–Fe pairs at 2.88 Å. The moments within atomic spheres, whose radii are about 0.4 of each atom's shortest bond and so grow with it, are Fe ±2.24, Mn ±3.42 μB. This order is the lowest that a search in r²SCAN found from 13 collinear starts. In r²SCAN itself, the best order with opposed spins lies 50 meV per Fe or Mn atom below parallel spins.", "This order strains the crystal by up to 2.5% and shifts atoms by up to 0.04 Å, which is averaged out in the structure above.", "r²SCAN had relaxed the crystal to 10.80 Å³ per atom.", "Band gap (r²SCANh): none, so it is a metal."]}, "run_times": {"this_calculation": ["r²SCAN single point, 20 runs: from 3 s (4 atoms, 6×6×6 k-mesh, spin-polarised) to 19 s (8 atoms, 512 k-points, spin-polarised, light settings) on 4 vCPUs, summing to 2.2 min.", "r²SCAN relaxation, 6 runs (spin-polarised): from 7 s (4 atoms, 1,024 k-points, 4 steps) to 20 s (8 atoms, 392 k-points, 9 steps) on 4 vCPUs, summing to 87 s.", "r²SCAN single point, 3 runs (8 atoms, spin-polarised): from 81 s (2,916 k-points) to 5.0 min (972 k-points) on 4 vCPUs, summing to 7.9 min.", "r²SCAN single point (8 atoms, 2,916 k-points, spin-polarised): 28 s on one H100 GPU.", "r²SCANh single point, 5 runs (spin-polarised): from 31 s (4 atoms, 8×8×8 k-mesh) to 5.1 min (8 atoms, 256 k-points) on 16 vCPUs, summing to 12 min.", "r²SCANh single point, with its SCF unconverged, 2 runs (4 atoms, 8×8×8 k-mesh, spin-polarised): 27 to 43 s each on 16 vCPUs (AMD EPYC).", "r²SCANh relaxation, 2 runs (spin-polarised): 7.5 min (4 atoms, 8×8×8 k-mesh, 6 steps) and 21 min (8 atoms, 256 k-points, 8 steps) on 16 vCPUs.", "Together these used 12 vCPU-hours and 28 s of an H100."]}}